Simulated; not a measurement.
{"formula": "Zr5CdPb3", "space_group": "P6_3/mcm", "property": "Bader charges", "method": {"name": "r²SCAN, with Bader's analysis of the density", "program": "our DFT code", "known_error": "In our tests on over 100 crystals, our DFT code's and VASP's mean charges of an element differed by 0.01 e in the median, and by about 0.3 e at most, in perchlorates, where our DFT code's match a calculation with all the electrons."}, "notes": ["Sites are numbered by element in the order of the structure's list, and are given only where an element's atoms differ by 0.05 e or more.", "A Bader charge is not an oxidation state: in a salt it's usually smaller, and in an alloy it also counts how the atoms share the space.", "Our own script averages the atoms' charges, and gives any maximum of the density on a bond between two like atoms of a non-metal or metalloid to those atoms.", "Electrons between the atoms, as in an electride, count as an atom's unless the density has a maximum there.", "The values leave out spin–orbit coupling."], "structure": {"cell": {"a": 8.876, "c": 5.995}, "sites": [["Zr", "4d", "1/3", "2/3", 0], ["Zr", "6g", 0.2808, 0, 0.25], ["Cd", "2b", 0, 0, 0], ["Pb", "6g", 0.6208, 0, 0.25]], "relaxed_in": "r²SCAN", "starting_structure": "a calculated one from the Materials Project"}, "values": {"mean_charges_e": {"Zr": 1.08, "Cd": -0.91, "Pb": -1.49}, "charges_of_unlike_sites_e": {"Zr1": 0.88, "Zr2": 1.21}, "mean_basin_volumes_Å3": {"Zr": 17.9, "Cd": 23.2, "Pb": 30.7}}, "ground_state": {"method": "r²SCAN", "program": "our DFT code", "energy_above_hull_meV_per_atom": 0, "magnetic_order": "none"}, "run_times": {"this_property": ["Our DFT code, r²SCAN single point with Bader charges (18 atoms, 324 k-points): 20 s on 16 vCPUs (AMD EPYC)."]}}